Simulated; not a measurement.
{"formula": "Gd2CuO4", "space_group": "I4/mmm", "property": "the electronic and static permittivities, Born charges and optical vibrations at Γ", "method": {"name": "the dielectric response, starting from the crystal as relaxed in r²SCAN0", "program": "our DFT code", "run_in": "PBEsol+U", "as_run": ["Perturbation theory here doesn't take r²SCAN0 with spin, so the crystal was relaxed again in PBEsol+U, with a U of 7 eV on Cu. Its cell is then 0.9% smaller, and its gap on the k-mesh is 0.46 eV."], "in_general": "Perturbation theory gives the electronic permittivity and Born charges, without dispersion corrections. Where it can't take the ground state's functional, the crystal is relaxed in another. Harmonic vibrations give the ions' part. Against measurements, r²SCAN's electronic permittivity was typically 5% off (HSE06's 2%), at worst 31% high or 66% low, and the top frequency 3%. Across 120 crystals, r²SCAN's static permittivity was typically 4% off below 20, and 21% above. Our DFT code gives the electrons' response and force constants. A repeat uses VASP. Our own scripts take slopes where VASP gives only forces or Berry phases, impose symmetry and sum rules, find the modes, and apply Gonze and Lee's formulas.", "caveats": ["In our tests on other crystals, without a U, PBEsol's electronic permittivity was typically 10% above measurement, and more at narrow gaps."]}, "notes": ["Our DFT code calculated the response to a field and the vibrations at Γ by perturbation theory in PBEsol+U, for the relaxed crystal, in its magnetic order and averaged over that order's domains."], "values": {"electronic_permittivity": 6.94, "static_permittivity": 21.8, "refractive_index": 2.634, "birefringence": 0.65, "lowest_optical_vibration_at_Γ_in_cm⁻¹": 110, "highest_vibration_at_Γ_without_the_longitudinal_shift_in_cm⁻¹": 574, "highest_vibration_at_Γ_with_the_longitudinal_shift_in_cm⁻¹": 631}, "structure": {"cell": {"a": 3.874, "c": 11.808}, "sites": [["Gd", "4e", 0, 0, 0.3503], ["Cu", "2a", 0, 0, 0], ["O", "4c", 0, 0.5, 0], ["O", "4d", 0, 0.5, 0.25]], "relaxed_in": "r²SCAN0", "starting_structure": "a calculated one from the Materials Project"}, "notes_on_the_results": {"notes": ["Perturbation theory here doesn't take r²SCAN0 with spin, so the crystal was relaxed again in PBEsol+U, with a U of 7 eV on Cu. Its cell is then 0.9% smaller, and its gap on the k-mesh is 0.46 eV. In our tests on other crystals, without a U, PBEsol's electronic permittivity was typically 10% above measurement, and more at narrow gaps.", "Electronic permittivity ε∞, with the ions held: 8.02 in the plane of a and b and 4.76 along c, with a mean of 6.94. Well below the gap and above the vibrations, the mean gives a refractive index of 2.634, and the birefringence is 0.650, with the lower index for a field along c.", "Born charges in e, as means over directions: Gd +3.97, Cu +2.00 (principal values +0.65, +2.67 and +2.67), O1 −2.35 (principal values −3.08, −2.07 and −1.90), O2 −2.62 (principal values −2.83, −2.83 and −2.22).", "Static permittivity, with the ions free and the cell held: 24.7 in the plane of a and b and 16.1 along c, with a mean of 21.8. Of the 14.9 that the ions add to the mean, 4.37 comes from the vibration at 264 cm⁻¹ (kinetic energy 78% O and 21% Cu), 4.14 from that at 110 cm⁻¹ (47% Cu, 32% O and 21% Gd) and 3.36 from that at 240 cm⁻¹ (86% O). The polar vibrations' mean frequency, weighted by what each adds and taken over inverse squares, is 172 cm⁻¹.", "Optical vibrations at Γ, without the longitudinal shift, in cm⁻¹: 110* (×2), 117 (×2), 125*, 214, 240*, 249, 264* (×2), 343* (×2), 345, 501 (×2), 505*, 574* (×2). Those marked * are infrared-active. The lowest one's kinetic energy is 47% Cu, 32% O and 21% Gd, and the highest one's 86% O and 14% Cu. With the field that a long polar wave brings, the highest frequency in any direction is 631 cm⁻¹."]}, "run_times": {"this_calculation": ["Our DFT code, PBEsol+U single point, 6 runs (14 atoms, spin-polarised): from 10 s (36 k-points, light settings) to 81 s (256 k-points) on 4 vCPUs (Intel Xeon), summing to 3.0 min.", "Our DFT code, PBEsol+U search for the lowest filling of the orbitals, 2 runs (14 atoms, 3×3×3 k-mesh, spin-polarised, light settings): 7 to 22 s each on 4 vCPUs (Intel Xeon).", "Our DFT code, PBEsol+U relaxation (14 atoms, 120 k-points, spin-polarised, 6 steps): 55 s on 16 vCPUs (Intel Xeon).", "Our DFT code, PBEsol+U single point with band energies (14 atoms, 200 k-points, bands at 134 k-points, spin-polarised): 18 s on 16 vCPUs (AMD EPYC).", "Our DFT code, PBEsol+U single point with band energies, 2 runs (14 atoms, 200 k-points, spin-polarised): 23 s (bands at 8 k-points) and 42 s (bands at 20 k-points) on 4 vCPUs.", "Our DFT code, PBEsol+U DFPT Γ-point phonons, permittivity and Born charges with their ground state (14 atoms, 200 k-points, 800-point k-mesh for the field's response in a reduced basis, spin-polarised): 32 min on 16 vCPUs (Intel Xeon).", "Together these used 9.0 vCPU-hours."]}}